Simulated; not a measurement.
{"formula": "HgCdS2", "space_group": "P3m1", "property": "orbital make-up of the electronic states", "method": {"name": "r²SCAN+rVV10, with Löwdin's projections of the states", "program": "our DFT code", "known_error": "In our tests on 61 crystals, our DFT code and VASP agreed within 0.05 eV on a centre and 1 point on a share nine times in ten, but another choice of orbitals often changes a share by 10 to 60% of itself, and typically moves a centre by 0.1 eV, or by 0.3 for an early metal's d and 0.7 for a metal's p."}, "notes": ["Our DFT code projects the states on free atoms' orbitals, made orthogonal by Löwdin's method, and our own script averages over energy, so counts and shares are approximate.", "A shell's centre is the mean energy of the middle 80% of its filled states, over all its element's atoms, and its marks are the means around their 10% and 90% points. Its count includes its share of the bonds, so a formally empty shell has one too.", "In our tests against measurement (in arXiv:1505.05245 and arXiv:2007.11150), r²SCAN put the d states of Zn and Cd 1.6 to 3.2 eV too high.", "Energies are from the valence-band top, and states are counted down to −17 eV. A shell may have gaps between its marks, so its centre is a mean and needn't be a level. Weight in a distant band can pull a mark far out, and the centre too.", "The shares of the highest filled and the lowest empty state are means over any states that are degenerate with them. Those within 0.3 eV can differ, since a flatter band nearby can outweigh that state.", "These states are calculated without spin–orbit coupling, which would split Hg 5d.", "The remaining notes are on the crystal's structure and ground state.", "Without spin–orbit coupling, a narrow gap in r²SCAN+rVV10 of a compound of Sb, Te, Hg or Tl can be too wide as well as too narrow."], "caution": "Some of these results are doubtful; see the notes after them.", "values": {"filled_shells": {"Hg 5d": {"electrons_per_atom": 10.0, "centre_eV": -6.28, "lower_mark_eV": -6.8, "upper_mark_eV": -4.5}, "Cd 4d": {"electrons_per_atom": 10.0, "centre_eV": -7.91, "lower_mark_eV": -8.1, "upper_mark_eV": -7.3}, "S 3p": {"electrons_per_atom": 5.1, "centre_eV": -2.42, "lower_mark_eV": -5.9, "upper_mark_eV": -0.8}}, "shares_within_0.3_eV_of_the_valence_band_top_percent": {"S 3p": 85, "Hg 5d": 11, "Cd 4d": 2, "the rest": 2}, "shares_within_0.3_eV_of_the_conduction_band_bottom_percent": {"S 3p": 15, "Hg 5d": 1, "the rest": 84}, "shares_of_the_highest_filled_state_percent": {"S 3p": 85, "Hg 5d": 11, "Cd 4d": 2, "the rest": 1}, "shares_of_the_lowest_empty_state_percent": {"S 3p": 5, "the rest": 95}}, "structure": {"cell": {"a": 4.159, "c": 6.765}, "sites": [["Hg", "1a", 0, 0, 0], ["Cd", "1b", "1/3", "2/3", 0.497], ["S", "1a", 0, 0, 0.378], ["S", "1b", "1/3", "2/3", 0.8727]], "relaxed_in": "r²SCAN+rVV10", "starting_structure": "a calculated one, made by putting other elements into a structure from the Materials Project or the Crystallography Open Database and relaxing it with the learned potential PET-OMat"}, "ground_state": {"method": "r²SCAN+rVV10", "program": "our DFT code", "energy_above_hull_meV_per_atom": 25, "magnetic_order": "none"}, "notes_on_the_results": {"notes": ["At the conduction-band bottom the band is so light that few k-points lie near it, so the shares within 0.3 eV of it may be off by 10 points.", "The rest of the states lies in shells that aren't named, such as most elements' outer s, or in no orbital, as between the atoms. At the conduction-band bottom it is so large that the named shells are a poor description. Most metals' empty p shells aren't projected on, so their neighbours' counts and shares take in part of that weight."]}, "run_times": {"this_property": ["Our DFT code, r²SCAN+rVV10 single point with density of states (4 atoms, 320 k-points, 1,800-point k-mesh for the density of states): 28 s on 4 vCPUs (AMD EPYC)."]}}